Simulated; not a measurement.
{"material": "AlN with Zn on 16.7% of the cation sites and Si on 16.7% of the cation sites, as a (0001) film at +2% biaxial strain", "series": ["AlN with 8 X on cation sites and 8 Si on cation sites, in a cell of 48 formula units, as a film at +2% strain: the element X changes", "AlN with 8 Zn on cation sites and 8 X on cation sites, in a cell of 48 formula units, as a film at +2% strain: the element X changes", "AlN with n Zn on cation sites and n Si on cation sites, in a cell of 48 formula units, as a film at +2% strain: the number n changes", "AlN with 8 Zn on cation sites and 8 Si on cation sites, in a cell of 48 formula units, as a film: the strain changes"], "method": "Plane-wave PAW DFT in our DFT code, with static nuclei, in a neutral periodic cell of 48 formula units, Al32Zn8Si8N48. Structures were searched with the learned potential PET-MAD, which also proposed the steps, and relaxed on r²SCAN+rVV10's forces at the k-point (¼, ¼, ¼). Values in r²SCAN, PBEsol and LDA are each relaxed again in that functional, on its own lattice, and HSE06's are single points on the r²SCAN+rVV10 structures. Energies, gaps and charges are taken on four k-points that include Γ, after a search for lower electronic states, which also tries spin in the main method, and in the others if the gap is narrow. A gap is between the last filled and the first empty level there, a defect's included. The smooth cutoff is centred at 570 eV, or 510 eV in HSE06. The film is a bulk cell with no surfaces, whose plane is held at this strain from the same composition's stress-free wurtzite phase (positive is tensile). Its height is free. The cations are in one fixed quasi-random arrangement. Coordinations are Hoppe's effective ones, with their weighted bond lengths. The layered structure is the wurtzite's own cell, relaxed with each column's mean buckling held at zero, so it needn't be a minimum. Two cells' levels are lined up by the mean electrostatic potential at their N atoms. There is no vibrational, surface or interface energy.", "known_errors": ["The checks against measurements give mean differences, for r²SCAN+rVV10 unless another method is named. Our marks were set beforehand. A value's is in brackets, and changes between compositions or stresses have to be within 50% of their size, with 80% going the right way.", "The lattice constant a, against AlScN and GaScN films: 0.8% off on 13 values (mark 1%); the changes are 31% off; 9 of 9 go the right way. This met our marks.", "The ratio c/a, against AlScN, AlBN, GaScN and ZnMgO films: 0.9% off on 20 values (mark 1.5%); the changes are 33% off; 12 of 12 go the right way. This met our marks.", "The HSE06 gap, against AlScN, AlBN, AlYN and ZnMgO films: 12% off on 13 values (mark 10%); the changes are 39% off; 7 of 8 go the right way. This missed our marks.", "The dopant's share past which rock salt is lower than wurtzite, against where it first appears in films: 33% off on 4 values (mark 25%). This missed our marks. It's 49% against 35 to 40% in AlScN, 37% against 58% in ZnMgO, and 19% against 30% in AlCrN.", "Other dopants weren't checked, nor the effects of vacancies or strain.", "VASP's r²SCAN+rVV10 differs by 1% on 7 energies (of 339 meV per formula unit on average).", "In undoped crystals, on 33 energies (of 350 meV per formula unit on average), the differences from the RPA are 3% for r²SCAN+rVV10, 5% for r²SCAN, 9% for PBEsol, 6% for LDA and 4% for HSE06.", "A doped cell's stress-free phases are searched twice, the second time harder. So a lower form may remain.", "Another quasi-random arrangement of the dopants changed 36 energies between phases by 5% on average, and 27 meV per formula unit at most."], "energy_over_the_wurtzite_phase_meV_per_formula_unit": {"layered hexagonal (held flat)": {"r²SCAN+rVV10": 382.0, "r²SCAN": 388.4, "PBEsol": 343.3, "LDA": 350.5, "HSE06": 384.1, "methods_agree_on_the_sign": "yes"}}, "lowest_of_these": {"r²SCAN+rVV10": "wurtzite", "r²SCAN": "wurtzite", "PBEsol": "wurtzite", "LDA": "wurtzite", "HSE06": "wurtzite"}, "changes": {"from": "AlN with Zn on 16.7% of the cation sites and Si on 16.7% of the cation sites, as a (0001) film at 0% biaxial strain", "the layered hexagonal (held flat) phase's energy over the wurtzite phase's, in meV per formula unit": {"r²SCAN+rVV10": -127.5, "r²SCAN": -122.7, "PBEsol": -126.8, "LDA": -133.5, "HSE06": -126.2, "methods_agree_on_the_sign": "yes"}, "the wurtzite phase's gap, in eV": {"r²SCAN+rVV10": -0.09, "r²SCAN": -0.09, "PBEsol": -0.07, "LDA": -0.08, "HSE06": -0.11, "methods_agree_on_the_sign": "yes"}, "the wurtzite phase's last filled and first empty levels, in eV": {"HSE06": [-0.08, -0.18]}}, "phases": {"wurtzite": {"search": "PET-MAD relaxed 17 starts, of which 17 kept this phase, and r²SCAN+rVV10 refined 1.", "r²SCAN+rVV10": {"a_A": 3.16, "c_A": 4.941, "c_over_a": 1.564, "mean_u": 0.3844, "least_and_most_buckling_of_a_column_A": [0.46, 0.69], "volume_per_cation_site_A3": 21.37, "by_element": {"Al": {"coordination": 3.9, "bond_A": 1.9, "bader_charge_e": 2.5}, "Zn": {"coordination": 3.8, "bond_A": 2.029, "bader_charge_e": 1.11}, "Si": {"coordination": 3.9, "bond_A": 1.78, "bader_charge_e": 3.13}, "N": {"coordination": 3.7, "bond_A": 1.883, "bader_charge_e": -2.37}}, "mean_stress_in_the_plane_GPa": 8.5}, "r²SCAN": {"a_A": 3.165, "c_A": 4.95}, "PBEsol": {"a_A": 3.167, "c_A": 4.947}, "LDA": {"a_A": 3.141, "c_A": 4.907}, "gap_eV": {"r²SCAN+rVV10": 3.0, "r²SCAN": 3.01, "PBEsol": 2.44, "LDA": 2.68, "HSE06": 3.86}}, "layered hexagonal (held flat)": {"r²SCAN+rVV10": {"a_A": 3.16, "c_A": 4.417, "c_over_a": 1.398, "mean_u": 0.5, "least_and_most_buckling_of_a_column_A": [0.0, 0.0], "volume_per_cation_site_A3": 19.1, "by_element": {"Al": {"coordination": 3.7, "bond_A": 1.862, "bader_charge_e": 2.52}, "Zn": {"coordination": 3.8, "bond_A": 1.967, "bader_charge_e": 1.15}, "Si": {"coordination": 3.5, "bond_A": 1.746, "bader_charge_e": 3.16}, "N": {"coordination": 3.5, "bond_A": 1.845, "bader_charge_e": -2.4}}, "mean_stress_in_the_plane_GPa": -17.1}, "r²SCAN": {"a_A": 3.165, "c_A": 4.433}, "PBEsol": {"a_A": 3.167, "c_A": 4.417}, "LDA": {"a_A": 3.141, "c_A": 4.372}, "gap_eV": {"r²SCAN+rVV10": 2.87, "r²SCAN": 2.88, "PBEsol": 2.26, "LDA": 2.47, "HSE06": 3.77}, "last_filled_and_first_empty_levels'_shifts_from_the_wurtzite_phase_eV": {"HSE06": [0.77, 0.67]}}}, "r²SCAN+rVV10_structure_of_the_wurtzite_phase": {"cell_A": [[9.48, 0.0, 0.0], [0.0, 10.946, 0.0], [0.0, 0.0, 9.883]], "fractional_positions": {"Al": "0.9987 0.9947 0.9993; 0.1688 0.2482 0.0004; 0.0028 0.1652 0.2497; 0.0012 0.9976 0.5013; 0.1699 0.2488 0.5039; 0.0013 0.1657 0.7494; 0.1644 0.4162 0.7450; 0.9948 0.6661 0.2471; 0.1686 0.9177 0.2489; 0.0043 0.5008 0.5022; 0.9988 0.6664 0.7482; 0.1663 0.9134 0.7493; 0.3308 0.1639 0.2473; 0.4966 0.4193 0.2480; 0.4966 0.2489 0.5024; 0.3310 0.5019 0.0012; 0.4992 0.7475 0.9954; 0.5021 0.9223 0.2525; 0.5030 0.7548 0.5015; 0.5013 0.9154 0.7527; 0.8358 0.2521 0.9968; 0.6657 0.1688 0.2498; 0.6656 0.0024 0.5005; 0.8346 0.2468 0.5013; 0.6631 0.1693 0.7501; 0.8354 0.4172 0.7464; 0.6679 0.4997 0.9975; 0.8291 0.9195 0.2535; 0.6644 0.5004 0.5019; 0.8335 0.7539 0.5010; 0.6678 0.6662 0.7500; 0.8332 0.9194 0.7503", "Zn": "0.1680 0.4115 0.2508; 0.3389 0.9992 0.9961; 0.3365 0.0014 0.5053; 0.3365 0.1641 0.7508; 0.5018 0.4149 0.7493; 0.3365 0.6704 0.7458; 0.6660 0.0016 0.9988; 0.8244 0.7544 0.9969", "Si": "0.0019 0.4994 0.9995; 0.1703 0.7440 0.9987; 0.1583 0.7501 0.4999; 0.4993 0.2556 0.0036; 0.3344 0.6629 0.2494; 0.3284 0.4964 0.5046; 0.8345 0.4180 0.2498; 0.6682 0.6655 0.2556", "N": "0.9987 0.9965 0.1933; 0.1642 0.2415 0.1885; 0.0011 0.1659 0.4409; 0.1734 0.4231 0.4518; 0.0024 0.0006 0.6912; 0.1555 0.2552 0.6921; 0.0010 0.1652 0.9440; 0.1572 0.4220 0.9468; 0.9806 0.5015 0.1812; 0.1757 0.7402 0.1854; 0.0071 0.6670 0.4391; 0.1540 0.8964 0.4366; 0.9985 0.5019 0.6909; 0.1541 0.7506 0.6742; 0.0200 0.6539 0.9472; 0.1532 0.8925 0.9436; 0.3334 0.9961 0.2037; 0.5020 0.2551 0.1872; 0.3329 0.1782 0.4354; 0.4883 0.4282 0.4407; 0.3315 0.9865 0.7042; 0.5091 0.2476 0.6842; 0.3449 0.1851 0.9576; 0.4984 0.4140 0.9628; 0.3404 0.5142 0.1929; 0.5010 0.7353 0.2012; 0.3205 0.6630 0.4346; 0.5115 0.9108 0.4383; 0.3242 0.4981 0.6775; 0.5127 0.7513 0.6852; 0.3242 0.6682 0.9530; 0.5032 0.9038 0.9405; 0.6680 0.0046 0.2042; 0.8332 0.2647 0.1930; 0.6674 0.1728 0.4392; 0.8371 0.4193 0.4288; 0.6682 0.0033 0.6921; 0.8346 0.2516 0.6931; 0.6584 0.1912 0.9448; 0.8460 0.4246 0.9433; 0.6767 0.5042 0.1999; 0.8203 0.7453 0.2084; 0.6667 0.6639 0.4330; 0.8341 0.9176 0.4453; 0.6804 0.5048 0.6867; 0.8350 0.7496 0.6918; 0.6551 0.6568 0.9402; 0.8411 0.9214 0.9360"}}, "run_times": ["one phase's search with PET-MAD, and its r²SCAN+rVV10 relaxations in our DFT code (96 atoms): 139 s on 4 vCPUs (AMD EPYC).", "one phase's search with PET-MAD, and its r²SCAN+rVV10 relaxations in our DFT code (96 atoms): 171 s on 8 vCPUs (AMD EPYC).", "one phase's r²SCAN+rVV10 relaxations in our DFT code as a clamped film, with starts and steps from PET-MAD (96 atoms): 180 s on 8 vCPUs (Intel Xeon).", "one route's r²SCAN+rVV10 relaxations and elastic bands in our DFT code, with starts and steps from PET-MAD (96 atoms): 536 s on 8 vCPUs (AMD EPYC 9755).", "r²SCAN+rVV10 single points in our DFT code, with a search for lower electronic states and Bader charges (96 atoms): 265 s on 8 vCPUs (AMD EPYC 9755).", "the phases, bands and saddle relaxed again in r²SCAN, in our DFT code, with steps from PET-MAD (96 atoms): 365 s on 8 vCPUs (AMD EPYC 9755).", "r²SCAN single points in our DFT code, with a search for lower electronic states (96 atoms): 78 s on 8 vCPUs (AMD EPYC 9755).", "the phases, bands and saddle relaxed again in PBEsol, in our DFT code, with steps from PET-MAD (96 atoms): 401 s on 8 vCPUs (AMD EPYC 9755).", "PBEsol single points in our DFT code, with a search for lower electronic states (96 atoms): 49 s on 8 vCPUs (AMD EPYC 9755).", "the phases, bands and saddle relaxed again in LDA, in our DFT code, with steps from PET-MAD (96 atoms): 459 s on 8 vCPUs (AMD EPYC 9755).", "LDA single points in our DFT code, with a search for lower electronic states (96 atoms): 46 s on 8 vCPUs (AMD EPYC 9755).", "HSE06 single points in our DFT code, with a search for lower electronic states (96 atoms): 23 s on one H100."]}